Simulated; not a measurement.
{"formula": "V4MnGa", "space_group": "P4/mmm", "property": "magnetocrystalline anisotropy and orbital moments", "method": {"name": "r²SCAN with spin–orbit coupling, in the projected form, by second variation, summed by tetrahedra", "program": "dft", "known_error": "On 20 ferromagnetic metals in our tests, given their measured structures and orders, it had the measured easy direction for 16 and the anisotropy constant within a factor of two for 10, but another order can reverse its sign. r²SCAN has no unique form for spins that can tilt. On 60 random magnets with small cells, in the DFT code but with smearing, older PAW data and coarser k-meshes, the spin–orbit part in its multicollinear form, which we trust less, differed from the projected form's by a median of 21%, and had the other sign for 6. In the projected form, second variation came within 10% of self-consistent runs for 56 of the 58 of those that had both."}, "notes": ["The anisotropy is for 0 K, and includes the dipolar energy. We haven't tested the orbital moments against measurements.", "The remaining notes are on the crystal's structure and ground state.", "r²SCAN can give a metal moments that are too large, or that the real one lacks, and can choose the wrong order.", "r²SCAN's large moments on V made several metals' volumes over 5% too large in our tests."], "values": {"anisotropy_constant_MJ_per_m3": 0.065, "anisotropy_energy_meV_per_magnetic_atom": 0.0068, "easy_axis": "c", "direction_is_clear_of_the_k_point_error": true, "orbital_moments_μB": {"spins along c": {"V1": -0.015, "V2": -0.024, "Mn": 0.008}, "spins along a": {"V1": -0.016, "V2": -0.021, "Mn": 0.008}}}, "structure": {"cell": {"a": 3.1, "c": 8.646}, "sites": [["V", "2g", 0, 0, 0.3337], ["V", "2h", 0.5, 0.5, 0.1745], ["Mn", "1a", 0, 0, 0], ["Ga", "1d", 0.5, 0.5, 0.5]], "relaxed_in": "r²SCAN", "starting_structure": "a calculated one from the Open Quantum Materials Database"}, "ground_state": {"method": "r²SCAN", "program": "dft", "energy_above_hull_meV_per_atom": 94, "magnetic_order": "antiferromagnetic"}, "notes_on_the_results": {"notes": ["In the calculated order, spins are opposed in all of the V1–V2 pairs at 2.59 Å and in all of the Mn–V2 pairs at 2.66 Å. An element's sites are numbered as they come in the structure. The real crystal's pattern can be another.", "Spin–orbit coupling is added to the collinear state by second variation. In r²SCAN the spin moments within atomic spheres are V1 ±0.93, V2 ±1.67, Mn ±3.14 μB. The magnetic atoms are taken to be those of V1, V2 and Mn.", "The easy axis is c. Spins at right angles to it, along a, cost 0.0068 meV per magnetic atom more, so K = 0.065 MJ/m³, to within about 0.007 from the k-points and how they are summed.", "In meV per magnetic atom, the energy along a less that along c is made of +0.0089 from spin–orbit coupling in second variation with smearing, −0.0002 from removing the smearing and −0.0019 from the dipolar fields between the atoms (without a sample's shape). Half the change in each element's spin–orbit energy is V +0.0094, Mn −0.0058, Ga +0.0051. That splits what two elements cause together equally between them, and would add up to the first part if second order were exact.", "Orbital moments are means over a site's atoms, projected on orthogonalised (Löwdin) atomic orbitals, in second variation, and positive where parallel to the atom's spin.", "The dipolar part is summed over the spin density of the run without spin–orbit coupling. It leaves out each atom's field on itself, taking an atom to be all the points that lie nearest to it. With touching spheres as the atoms, it would be −0.0010 meV per magnetic atom, in place of −0.0019.", "In its projected form, r²SCAN sees the spin density only along the direction that is being tested, so a tilt of the spins away from that direction has no exchange field.", "The finest k-mesh has 2,304 points. The directions' energies are summed on it by tetrahedra, which have no smearing but converge more slowly with the k-mesh. The density, the spin and orbital moments and the elements' shares have a Gaussian smearing of 0.1 eV. The PAW data and the cutoff, of 528 eV, are the defaults of the DFT code."]}, "run_times": {"this_property": ["r²SCAN single point (12 atoms, 288 k-points, spin-polarised): 20 s on 4 vCPUs (Intel Xeon).", "NumPy and SciPy, dipolar sum over the spin density: 4 s on 4 vCPUs (Intel Xeon).", "r²SCAN single point with force-theorem magnetic anisotropy, continued from the converged state (12 atoms, 288 k-points, 2,304-point k-mesh for the non-self-consistent bands, spin-polarised): 4.1 min on 4 vCPUs (Intel Xeon).", "Together these used 18 vCPU-minutes."]}}